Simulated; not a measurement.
{"series": "Loss of an alkene from OiPr in MCp2(OiPr)2, in the gas", "what_changes": "the central atom, M", "about": "These values are gathered from the members' own records, and the series may have further members that aren't given here. A pair of members is compared in the methods that have both. The methods disagree on it if two put it in opposite orders, each by more than any stated margin, and it's otherwise too close to tell if one is within that margin. Signs are counted likewise. A percentage is null where the mean size is within the margin. Agreement between methods doesn't show that they're right.", "quantities": [{"quantity": "the reaction's enthalpy at 298 K, in kJ/mol", "methods_and_checks": ["Single points, in Gaussian bases, on PBE0-D3(BJ) structures, with shared vibrational and spin–orbit terms. CCSD(T) is in a triple-zeta basis, with MP2's correction to quadruple zeta. A member may never have been made. The check that follows covers only the members that are marked as within it. On 16 measured enthalpies of reductive elimination (of H2, CH4, SiH4 or a halogen, mostly from groups 13 and 14), ωB97M-V is off by a mean of 11 kJ/mol (3.7%), and passes the marks that were set beforehand."], "members": [{"member": "TiCp2(OiPr)2", "ωB97M-V": 67.2, "PBE0-D3(BJ)": 76.3, "r²SCAN-D4": 70.5, "ωB97M(2)": 70.9}, {"member": "ZrCp2(OiPr)2", "ωB97M-V": 73.7, "PBE0-D3(BJ)": 82.5, "r²SCAN-D4": 75.9, "ωB97M(2)": 76.4}, {"member": "HfCp2(OiPr)2", "ωB97M-V": 72.0, "PBE0-D3(BJ)": 80.2, "r²SCAN-D4": 73.9, "ωB97M(2)": 75.1}], "agreement": {"margin": 4.0, "all methods": {"on_each_member's_sign": {"agree": 3, "disagree": 0}, "on_each_pair's_order": {"agree": 1, "disagree": 0, "too_close_to_tell": 2}}, "PBE0-D3(BJ) against ωB97M-V": {"on_each_member's_sign": {"agree": 3, "disagree": 0}, "on_each_pair's_order": {"agree": 1, "disagree": 0, "too_close_to_tell": 2}, "mean_difference": 8.7, "mean_absolute_difference_as_percent_of_the_mean_size": 12.3, "mean_absolute_difference_in_changes_between_members_as_percent_of_their_mean_size": 13.8}, "r²SCAN-D4 against ωB97M-V": {"on_each_member's_sign": {"agree": 3, "disagree": 0}, "on_each_pair's_order": {"agree": 1, "disagree": 0, "too_close_to_tell": 2}, "mean_difference": 2.47, "mean_absolute_difference_as_percent_of_the_mean_size": 3.5, "mean_absolute_difference_in_changes_between_members_as_percent_of_their_mean_size": 21.5}, "ωB97M(2) against ωB97M-V": {"on_each_member's_sign": {"agree": 3, "disagree": 0}, "on_each_pair's_order": {"agree": 2, "disagree": 0, "too_close_to_tell": 1}, "mean_difference": 3.17, "mean_absolute_difference_as_percent_of_the_mean_size": 4.5, "mean_absolute_difference_in_changes_between_members_as_percent_of_their_mean_size": 15.4}}}, {"quantity": "the saddle point's enthalpy over the separate reactants at 298 K, in kJ/mol", "methods_and_checks": ["Single points, in Gaussian bases, on PBE0-D3(BJ) structures, with shared vibrational and spin–orbit terms. CCSD(T) is in a triple-zeta basis, with MP2's correction to quadruple zeta. A member may never have been made. The check that follows covers only the members that are marked as within it. A check on 9 measured activation energies (of β-hydride elimination from alkyls of B, Al and Ga, and of the decay of SiH4, Si2H6 and GeH4) missed its marks, as only 5 gave a saddle in PBE0. With ωB97M-V added for such saddles, 9 of the same cases give one, and ωB97M-V is off by a mean of 10 kJ/mol (6.3%), and most on Si2H6, whose saddle lies under its products. Its changes between like molecules are 83% off, and too few are clear for a verdict."], "members": [{"member": "TiCp2(OiPr)2", "ωB97M-V": 256.2, "PBE0-D3(BJ)": 249.6, "r²SCAN-D4": 242.0, "ωB97M(2)": 253.9}, {"member": "ZrCp2(OiPr)2", "ωB97M-V": 263.0, "PBE0-D3(BJ)": 256.4, "r²SCAN-D4": 243.3, "ωB97M(2)": 262.1}, {"member": "HfCp2(OiPr)2", "ωB97M-V": 263.4, "PBE0-D3(BJ)": 257.4, "r²SCAN-D4": 244.5, "ωB97M(2)": 262.4}], "agreement": {"margin": 4.0, "all methods": {"on_each_member's_sign": {"agree": 3, "disagree": 0}, "on_each_pair's_order": {"agree": 0, "disagree": 0, "too_close_to_tell": 3}}, "PBE0-D3(BJ) against ωB97M-V": {"on_each_member's_sign": {"agree": 3, "disagree": 0}, "on_each_pair's_order": {"agree": 2, "disagree": 0, "too_close_to_tell": 1}, "mean_difference": -6.4, "mean_absolute_difference_as_percent_of_the_mean_size": 2.5, "mean_absolute_difference_in_changes_between_members_as_percent_of_their_mean_size": 8.3}, "r²SCAN-D4 against ωB97M-V": {"on_each_member's_sign": {"agree": 3, "disagree": 0}, "on_each_pair's_order": {"agree": 0, "disagree": 0, "too_close_to_tell": 3}, "mean_difference": -17.6, "mean_absolute_difference_as_percent_of_the_mean_size": 6.7, "mean_absolute_difference_in_changes_between_members_as_percent_of_their_mean_size": 76.4}, "ωB97M(2) against ωB97M-V": {"on_each_member's_sign": {"agree": 3, "disagree": 0}, "on_each_pair's_order": {"agree": 2, "disagree": 0, "too_close_to_tell": 1}, "mean_difference": -1.4, "mean_absolute_difference_as_percent_of_the_mean_size": 0.5, "mean_absolute_difference_in_changes_between_members_as_percent_of_their_mean_size": 19.4}}}]}